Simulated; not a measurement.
{"formula": "TaVMo2", "space_group": "P4/mmm", "property": "electric field gradients and quadrupole couplings", "method": {"name": "r²SCAN", "program": "dft", "known_error": "In our tests on 74 crystals, 83 quadrupole couplings of various elements lay typically 10% from the measured ones, and within 25% four times in five, though small ones can be far off."}, "notes": ["The gradients are for atoms at rest. Vzz is the tensor's principal value of largest size. A coupling is the size of eQVzz/h, for the isotope's tabulated quadrupole moment Q (Stone, IAEA, INDC(NDS)-0833, 2021).", "Spin–orbit coupling is left out, which can move the gradients at and beside Ta. In our tests it moved some heavy elements' by next to nothing, and Bi's in Bi₂Se₃ by over half."], "caution": "Some of these results are doubtful; see the notes after them.", "structure": {"cell": {"a": 3.143, "c": 6.278}, "sites": [["Ta", "1a", 0, 0, 0], ["V", "1b", 0, 0, 0.5], ["Mo", "2h", 0.5, 0.5, 0.2603]], "relaxed_in": "r²SCAN", "starting_structure": "a calculated one from the Alexandria database"}, "values": {"sites": {"Ta": {"Vzz_1e21_V_per_m2": 1.46, "asymmetry": 0.0, "isotope": "181Ta", "quadrupole_coupling_size_MHz": 112, "highest_NQR_line_MHz": 23.9}, "V": {"Vzz_1e21_V_per_m2": -0.58, "asymmetry": 0.0, "Vzz_axis": "along c", "isotope": "51V", "quadrupole_coupling_size_MHz": 0.725, "highest_NQR_line_MHz": 0.155}, "Mo": {"Vzz_1e21_V_per_m2": 0.54, "asymmetry": 0.0, "isotope": "95Mo", "quadrupole_coupling_size_MHz": 0.289, "highest_NQR_line_MHz": 0.087}}}, "ground_state": {"method": "r²SCAN", "program": "dft", "energy_above_hull_meV_per_atom": 41, "magnetic_order": "none"}, "notes_on_the_results": {"notes": ["At V, a coarser mesh of k-points changes the gradient by 9%.", "By Löwdin's projections, V's d orbitals hold 3.88 electrons, and dxy + dx²−y² − (dxz + dyz)/2 − dz² is −0.03, with z along the axis of Vzz. These counts move charge from anions to cations, so they compare only between sites with like neighbours, and to about 0.03 electron. A positive imbalance makes Vzz more positive, but uneven p orbitals, which aren't counted, often outweigh it.", "At Ta and Mo, a coarser mesh of k-points may change the gradient by up to a quarter, or by 0.04 × 10²¹ V/m² where it is small."]}, "run_times": {"this_property": ["r²SCAN single point with electric field gradients (4 atoms, 16,250 k-points): 15 s on 16 vCPUs (AMD EPYC).", "r²SCAN single point with electric field gradients (4 atoms, 6,084 k-points): 20 s on 4 vCPUs (AMD EPYC).", "r²SCAN single point (4 atoms, 3,388 k-points): 16 s on 4 vCPUs (AMD EPYC).", "Together these used 6.4 vCPU-minutes."]}}